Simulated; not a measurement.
{"formula": "BaZn3Sn4O12", "space_group": "Im-3", "property": "relaxed structure and formation energy", "method": {"name": "r²SCAN", "program": "dft", "known_error": "On oxides and halides in our tests, it missed measured formation enthalpies by 0.07 eV per atom and volumes by 1% on average. Its competing phases and elements may have used any of our builds. Put on one zero, their energies agreed within 0.13 meV per atom in nine of ten, but about one magnetic run in fifty ended in another state."}, "notes": ["A learned potential took the relaxation's first steps, and DFT finished it. No distortion of lower symmetry was looked for, except any that an order of spins or orbitals brings, so the crystal may be unstable against one.", "The values with spin–orbit coupling rest on a further run, with no atom moved. All the others leave it out.", "The hull is built from a list of measured and predicted phases of these elements, in the same method. Most of those were relaxed by a learned potential and then loosely by DFT, which in a few left the potential's cell as it was.", "The formation energy is relative to bcc Ba, hcp Zn, grey Sn and O₂ molecules.", "Our list of phases has no other structure of this formula, so none was compared.", "The gap of an oxide of Zn, Cd, In or tetravalent Sn in r²SCAN is often half the real one."], "values": {"formation_energy_eV_per_atom": -1.869, "energy_above_hull_meV_per_atom": 79, "cohesive_energy_eV_per_atom": 4.55, "band_gap_eV": 1.87, "gap_is_direct": true, "least_direct_gap_eV": 1.87, "density_g_per_cm3": 7.02, "volume_Å3_per_atom": 11.83, "magnetic_order": "none", "formation_energy_with_spin_orbit_eV_per_atom": -1.864, "band_gap_with_spin_orbit_eV": 1.88, "least_direct_gap_with_spin_orbit_eV": 1.88, "dimensions_of_bonding": 3, "is_polar": false, "nearest_neighbours_Å": {"Zn–O": 2.04, "Sn–O": 2.07, "Ba–O": 2.8}, "neighbours": {"Ba": "12 O at 2.80 Å [BaO₁₂ icosahedron]", "Zn": "4 O at 2.04 Å [ZnO₄ square]", "Sn": "6 O at 2.07 Å [SnO₆ octahedron]", "O": "1 Zn at 2.04 Å, 2 Sn at 2.07 Å and 1 Ba at 2.80 Å"}, "shortest_distances_of_other_pairs_Å": {"Ba–Sn": 3.37, "Zn–Sn": 3.37, "Ba–Zn": 3.9, "Zn–Zn": 3.9, "Sn–Sn": 3.9}, "lowest_mixture_of_other_formulas": [{"formula": "SnO2", "space_group": "P4_2/mnm", "share_of_atoms": 0.45, "formation_energy_eV_per_atom": -1.869, "structure_is_from": "the Materials Project"}, {"formula": "ZnO", "space_group": "P6_3mc", "share_of_atoms": 0.3, "formation_energy_eV_per_atom": -1.636, "structure_is_from": "the Materials Project"}, {"formula": "BaSnO3", "space_group": "Pm-3m", "share_of_atoms": 0.25, "formation_energy_eV_per_atom": -2.463, "structure_is_from": "the Materials Project"}], "energy_above_that_mixture_meV_per_atom": 79}, "structure": {"cell": {"a": 7.794}, "sites": [["Ba", "2a", 0, 0, 0], ["Zn", "6b", 0, 0.5, 0.5], ["Sn", "8c", 0.25, 0.25, 0.25], ["O", "24g", 0, 0.1814, 0.3104]], "relaxed_in": "r²SCAN", "before_relaxation": {"source": "a calculated one from the Alexandria database", "space_group": "Im-3", "cell": {"a": 7.91}, "sites": [["Ba", "2a", 0, 0, 0], ["Zn", "6b", 0, 0.5, 0.5], ["Sn", "8c", 0.25, 0.25, 0.25], ["O", "24g", 0, 0.1809, 0.3103]]}}, "notes_on_the_results": {"notes": ["Through its 12 O, Ba shares faces with 8 Sn, and edges with 6 Zn. Through its 4 O, Zn shares edges with 2 Ba, and corners with 8 Sn. Through its 6 O, Sn shares faces with 2 Ba, and corners with 6 Zn and 6 Sn (Sn–O–Sn 140°).", "No moments survive from a start with parallel spins.", "The band gap is direct, at Γ. The valence bands are as high at a point near k = (0.28, 0, 0.06), to within 0.01 eV. Here k is in the reciprocal axes of the conventional cell."]}, "run_times": {"relaxation_and_ground_state": ["The learned potential PET-MAD, first guess at the structure, which DFT may not use (20 atoms): 10 s on 4 vCPUs (AMD EPYC).", "r²SCAN single point, 3 runs (20 atoms): from 6 s (3×3×3 k-mesh) to 13 s (32 k-points, spin-polarised) on 4 vCPUs (AMD EPYC), summing to 31 s.", "r²SCAN relaxation (20 atoms, 32 k-points, 5 steps): 12 s on 4 vCPUs (AMD EPYC).", "r²SCAN single point with band energies, 2 runs (20 atoms, 32 k-points): 9 s (bands at 12 k-points) and 15 s (bands at 22 k-points) on 4 vCPUs (AMD EPYC).", "r²SCAN+SOC single point with band energies (20 atoms, 3×3×3 k-mesh, bands at 8 k-points): 9 s on 16 vCPUs (AMD EPYC).", "Together these used 7.5 vCPU-minutes."]}}